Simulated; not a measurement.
{"material": "amorphous SiO₂/largely crystalline HfO₂ with an oxide layer of Ac", "family": "dipole layers between amorphous silica and largely crystalline hafnia", "design": {"dopant": "Ac", "codopant": null, "share": 50}, "added_cations_1e14_per_cm2": {"Ac": 7.26}, "method": "Learned potentials made this structure. NEP89 quenched the two films, and PET-MAD relaxed them, and then, with every mass set to 25 u, melted the middle of the stack at 5000 K, held it at 3200 K for 4.5 ps, cooled it to 1400 K in 9 ps and then to 100 K, and relaxed it. r²SCAN at 500 eV (PAW, Γ point, dipole correction) then relaxed it for up to 12 steps, towards 0.12 eV/Å. Atoms tagged 0 stayed where the potentials put them, and those tagged 2 moved as one body. The undoped stacks' and crystalline oxides' values were calculated beforehand in the DFT code, with the same PAW files. A threshold shift is the vacuum step of a blank, which is the same stack with a layer of HfO₂, less this stack's.", "check_against_measurements": "This method missed its check: for six elements, differences between mean shifts were 0.32 V off, where 0.25 was allowed and predicting no change gives 0.44. That supports a large change's direction, and not its size. The other quantities are unchecked. No measured shift was compared for Ac.", "limits": "There is no silicon channel, gate metal or fixed charge, and the layer was put at the interface by hand. The potentials have no explicit long-range electrostatics. PET-MAD's energies favour large dipoles more than r²SCAN's do, so it probably exaggerates differences between layers. The slab's free faces can set its gap. The melt's height is fixed by an assumed volume for each oxide, which the added thickness mostly repeats.", "note": "This is one small glass. Its step scatters from glass to glass by 0.6 to 1.2 V, depending on the layer, so only the mean of many is a prediction. A state's shares are as the DFT code divides it among the atoms, and another division would give other shares.", "zero_of_the_shifts": "The blank only adds HfO₂ to HfO₂, which should shift nothing, yet its vacuum step lies 0.26 ± 0.05 V from that of the stack with no layer, for an unknown cause. So the zero of these shifts is unsure by about that much, and those from the blank were mostly more negative than the measured ones.", "threshold_shift_of_all_cells_V": {"mean": -0.705, "standard_error": 0.076, "cells": 128, "mean_from_the_stack_with_no_layer": -0.44}, "r2SCAN": {"vacuum_step_hafnia_less_silica_eV": -0.757, "slab_gap_eV": 3.916, "highest_filled_state_shares": {"O": 0.94, "Si": 0.0, "Hf": 0.04, "Ac": 0.01}, "lowest_empty_state_shares": {"O": 0.41, "Si": 0.0, "Hf": 0.59, "Ac": 0.0}, "threshold_shift_V": -0.861, "largest_force_left_eV_per_angstrom": 0.093, "dopants": {"Ac": {"effective_coordination_number": 5.76, "oxygen_bond_angstrom": 2.557, "share_of_its_oxygens_on_Si": 0.44, "share_of_its_oxygens_on_Hf": 0.61}}, "Si_O_Si_bridges": 41, "oxygens_on_one_Si": 14, "O_O_bonds": 0}, "structure_from_the_learned_potentials": {"cell_angstrom": [10.5, 10.5, 30.0], "elements": "O O O O O O Si Si O Si Si O Si Si O O O Si O O O O O Si O Si O O O O O O Si O O Si Si Si O Si O O O O Si O O O Si O O Si Si Si O Si O O O Si O Si O O O Si O O O Si O O O Hf O Hf O O Hf O O O O O Hf Hf O O O O O O Hf O Hf O O O O Hf O O O O O O Hf Hf Hf Hf O O Hf O O O Hf Hf O O O Hf O O O Hf Hf Hf O Hf O O O Hf Hf O O Hf O O O O O Hf O O Ac O Ac O O O O Ac Ac O O O O Ac O Ac Ac Ac", "tags": "01001011010111000000111110000110010111011001010100001110001000111111111121122112221212221211211211112221111212112222212221212222212112111211211111111111111111111111", "positions_angstrom": [[6.141, 8.973, 7.401], [10.271, 4.169, 12.415], [9.391, 1.949, 9.16], [10.166, 5.298, 6.355], [0.878, 7.776, 9.982], [6.963, 2.756, 8.513], [8.348, 3.214, 9.271], [5.213, 4.019, 16.472], [1.742, 6.793, 5.582], [4.441, 8.658, 10.544], [8.683, 5.002, 6.961], [8.873, 0.242, 11.22], [8.699, 4.514, 12.069], [7.91, 4.86, 14.89], [5.403, 3.307, 6.555], [3.148, 7.397, 7.759], [1.824, 9.548, 8.084], [3.17, 6.574, 6.355], [3.683, 3.306, 8.533], [4.172, 9.455, 9.15], [2.097, 9.926, 14.21], [8.759, 5.822, 18.827], [8.187, 8.609, 12.856], [3.187, 3.629, 10.042], [5.282, 7.313, 10.241], [0.199, 6.823, 6.105], [8.494, 9.266, 6.677], [4.538, 7.1, 5.626], [6.724, 8.22, 5.105], [3.85, 2.59, 11.079], [2.356, 3.912, 13.055], [7.877, 6.436, 6.739], [0.592, 8.653, 8.671], [1.591, 3.614, 10.556], [10.077, 9.801, 9.154], [9.028, 0.4, 9.622], [1.579, 7.594, 11.401], [1.443, 8.381, 14.182], [7.638, 0.006, 8.915], [7.754, 7.06, 13.082], [3.069, 8.217, 11.307], [3.407, 5.007, 6.606], [8.854, 4.558, 8.534], [1.476, 6.05, 11.778], [5.357, 8.448, 6.044], [8.505, 6.12, 11.94], [4.016, 9.436, 6.386], [0.204, 8.62, 15.222], [8.147, 7.855, 5.895], [7.968, 3.675, 6.275], [6.979, 1.038, 6.568], [7.304, 10.127, 7.388], [5.394, 10.398, 13.021], [5.136, 5.712, 10.021], [0.853, 8.362, 12.628], [4.506, 4.257, 7.522], [0.11, 7.644, 7.507], [5.345, 5.358, 8.435], [6.202, 6.781, 13.268], [3.329, 9.028, 7.834], [9.567, 7.525, 5.127], [6.842, 2.643, 6.903], [8.254, 3.547, 10.864], [1.71, 4.079, 19.396], [5.134, 9.693, 11.576], [8.39, 10.234, 12.691], [3.591, 5.193, 10.34], [5.446, 2.564, 15.809], [5.975, 4.852, 11.065], [1.319, 4.489, 11.951], [9.51, 0.314, 13.675], [3.826, 4.691, 15.975], [10.407, 3.661, 24.893], [5.086, 7.748, 20.967], [9.876, 7.794, 20.568], [10.405, 10.351, 23.367], [5.156, 9.233, 23.08], [8.976, 4.094, 15.771], [6.093, 9.058, 17.949], [5.155, 6.511, 22.881], [5.156, 3.982, 23.071], [6.904, 3.662, 24.89], [4.029, 2.494, 20.172], [8.655, 9.236, 23.075], [5.221, 0.928, 20.752], [6.905, 5.1, 23.361], [10.408, 6.467, 24.833], [10.403, 1.218, 24.844], [6.469, 2.562, 20.652], [1.655, 9.232, 23.076], [10.236, 5.241, 21.086], [5.524, 4.018, 18.068], [1.655, 7.759, 24.464], [6.111, 0.425, 17.435], [5.224, 4.263, 20.155], [8.656, 3.986, 23.078], [5.27, 9.479, 19.814], [1.763, 1.147, 19.73], [7.16, 7.914, 20.98], [0.31, 0.249, 15.227], [5.163, 1.26, 22.883], [8.656, 6.514, 22.878], [3.402, 8.907, 24.895], [7.15, 0.17, 21.268], [3.451, 0.168, 21.37], [9.491, 0.313, 16.707], [8.482, 6.299, 20.731], [1.656, 2.512, 24.469], [8.642, 9.356, 20.455], [5.155, 7.76, 24.467], [3.393, 4.7, 21.269], [4.844, 6.316, 19.709], [10.408, 5.098, 23.361], [3.406, 6.465, 24.836], [1.66, 6.509, 22.878], [10.404, 8.909, 24.892], [3.405, 10.346, 23.366], [0.389, 0.714, 18.285], [6.905, 6.468, 24.836], [6.906, 8.91, 24.893], [8.657, 1.266, 22.883], [2.045, 2.859, 20.858], [1.657, 3.979, 23.074], [8.954, 0.728, 19.355], [3.407, 3.659, 24.892], [3.406, 5.097, 23.362], [8.655, 7.764, 24.463], [5.157, 2.514, 24.465], [3.408, 1.217, 24.836], [8.507, 2.037, 20.809], [1.652, 1.259, 22.886], [6.813, 7.742, 16.598], [8.074, 8.881, 18.609], [6.906, 10.352, 23.368], [10.144, 4.202, 19.017], [10.414, 2.736, 20.756], [0.52, 5.581, 17.579], [8.656, 2.513, 24.47], [0.044, 2.716, 17.643], [6.821, 5.122, 21.226], [6.91, 1.219, 24.844], [8.364, 3.278, 19.192], [3.055, 8.183, 20.912], [1.722, 9.816, 20.676], [4.406, 1.202, 13.274], [4.332, 8.854, 16.969], [7.836, 2.08, 17.212], [1.152, 1.986, 14.532], [5.096, 3.693, 12.839], [8.43, 6.39, 14.517], [1.675, 0.532, 16.781], [2.386, 7.164, 14.562], [5.114, 9.482, 14.3], [4.792, 7.224, 15.24], [9.188, 7.458, 17.035], [10.36, 10.294, 21.328], [6.937, 0.446, 12.982], [0.936, 9.304, 18.931], [7.756, 4.098, 13.393], [1.218, 4.18, 15.826], [6.415, 4.899, 15.584], [1.72, 6.435, 20.122], [3.989, 0.475, 16.0], [2.058, 1.352, 12.491]]}, "structure_after_r2SCAN": {"cell_angstrom": [10.5, 10.5, 30.0], "elements": "O O O O O O Si Si O Si Si O Si Si O O O Si O O O O O Si O Si O O O O O O Si O O Si Si Si O Si O O O O Si O O O Si O O Si Si Si O Si O O O Si O Si O O O Si O O O Si O O O Hf O Hf O O Hf O O O O O Hf Hf O O O O O O Hf O Hf O O O O Hf O O O O O O Hf Hf Hf Hf O O Hf O O O Hf Hf O O O Hf O O O Hf Hf Hf O Hf O O O Hf Hf O O Hf O O O O O Hf O O Ac O Ac O O O O Ac Ac O O O O Ac O Ac Ac Ac", "tags": "01001011010111000000111110000110010111011001010100001110001000111111111121122112221212221211211211112221111212112222212221212222212112111211211111111111111111111111", "positions_angstrom": [[6.141, 8.973, 7.401], [10.34, 4.158, 12.388], [9.391, 1.949, 9.16], [10.166, 5.298, 6.355], [0.909, 7.783, 9.963], [6.963, 2.756, 8.513], [8.35, 3.213, 9.283], [5.414, 4.069, 16.408], [1.742, 6.793, 5.582], [4.497, 8.649, 10.536], [8.683, 5.002, 6.961], [8.944, 0.271, 11.214], [8.776, 4.518, 12.047], [8.06, 4.932, 14.846], [5.403, 3.307, 6.555], [3.148, 7.397, 7.759], [1.824, 9.548, 8.084], [3.17, 6.574, 6.355], [3.683, 3.306, 8.533], [4.172, 9.455, 9.15], [2.257, 9.917, 14.118], [8.94, 5.894, 18.79], [8.271, 8.61, 12.743], [3.264, 3.635, 10.067], [5.35, 7.323, 10.206], [0.199, 6.823, 6.105], [8.494, 9.266, 6.677], [4.538, 7.1, 5.626], [6.724, 8.22, 5.105], [3.963, 2.6, 11.068], [2.439, 3.942, 13.034], [7.877, 6.436, 6.739], [0.592, 8.653, 8.671], [1.666, 3.593, 10.548], [10.077, 9.801, 9.154], [9.031, 0.405, 9.625], [1.626, 7.577, 11.378], [1.603, 8.382, 14.125], [7.638, 0.006, 8.915], [7.847, 7.065, 13.003], [3.119, 8.187, 11.256], [3.407, 5.007, 6.606], [8.854, 4.558, 8.534], [1.505, 6.031, 11.696], [5.357, 8.448, 6.044], [8.594, 6.117, 11.86], [4.016, 9.436, 6.386], [0.405, 8.629, 15.207], [8.147, 7.855, 5.895], [7.968, 3.675, 6.275], [6.979, 1.038, 6.568], [7.304, 10.127, 7.388], [5.496, 10.412, 12.982], [5.208, 5.712, 10.034], [0.928, 8.361, 12.599], [4.506, 4.257, 7.522], [0.11, 7.644, 7.507], [5.345, 5.358, 8.435], [6.301, 6.762, 13.208], [3.329, 9.028, 7.834], [9.567, 7.525, 5.127], [6.842, 2.643, 6.903], [8.311, 3.526, 10.865], [1.972, 4.21, 19.314], [5.181, 9.714, 11.534], [8.483, 10.232, 12.683], [3.665, 5.198, 10.357], [5.686, 2.64, 15.705], [6.078, 4.851, 11.033], [1.381, 4.478, 11.94], [9.598, 0.265, 13.686], [4.005, 4.688, 15.906], [10.694, 3.826, 24.824], [5.362, 7.883, 20.925], [10.137, 7.929, 20.415], [10.692, 10.517, 23.298], [5.443, 9.398, 23.011], [9.134, 4.204, 15.752], [6.288, 9.131, 17.901], [5.442, 6.676, 22.812], [5.443, 4.147, 23.002], [7.19, 3.827, 24.821], [4.302, 2.633, 20.07], [8.942, 9.402, 23.006], [5.493, 1.072, 20.662], [7.192, 5.265, 23.292], [10.695, 6.633, 24.764], [10.69, 1.383, 24.775], [6.729, 2.709, 20.604], [1.941, 9.397, 23.007], [10.529, 5.397, 21.004], [5.744, 4.095, 17.995], [1.942, 7.924, 24.396], [6.31, 0.501, 17.39], [5.51, 4.392, 20.08], [8.943, 4.152, 23.01], [5.54, 9.607, 19.792], [2.019, 1.299, 19.677], [7.44, 8.052, 20.956], [0.493, 0.248, 15.173], [5.45, 1.426, 22.814], [8.942, 6.679, 22.809], [3.689, 9.073, 24.826], [7.433, 0.325, 21.205], [3.736, 0.338, 21.308], [9.734, 0.365, 16.689], [8.768, 6.437, 20.666], [1.942, 2.678, 24.4], [8.898, 9.483, 20.369], [5.442, 7.926, 24.398], [3.688, 4.843, 21.194], [5.134, 6.478, 19.628], [10.694, 5.263, 23.292], [3.693, 6.63, 24.768], [1.947, 6.674, 22.81], [10.691, 9.074, 24.823], [3.692, 10.511, 23.298], [0.662, 0.83, 18.211], [7.192, 6.633, 24.767], [7.193, 9.075, 24.824], [8.943, 1.432, 22.815], [2.318, 3.02, 20.769], [1.944, 4.145, 23.006], [9.246, 0.833, 19.292], [3.694, 3.824, 24.823], [3.693, 5.263, 23.293], [8.942, 7.929, 24.394], [5.444, 2.679, 24.397], [3.695, 1.382, 24.767], [8.786, 2.16, 20.724], [1.938, 1.425, 22.817], [6.991, 7.814, 16.561], [8.27, 8.995, 18.563], [7.193, 10.517, 23.299], [10.385, 4.324, 18.951], [10.681, 2.877, 20.71], [0.727, 5.691, 17.538], [8.943, 2.679, 24.401], [0.297, 2.816, 17.595], [7.094, 5.271, 21.173], [7.197, 1.384, 24.775], [8.617, 3.372, 19.124], [3.339, 8.326, 20.878], [2.006, 9.973, 20.619], [4.532, 1.223, 13.251], [4.503, 8.91, 16.984], [8.074, 2.146, 17.134], [1.274, 1.972, 14.427], [5.178, 3.752, 12.916], [8.571, 6.446, 14.426], [1.891, 0.63, 16.681], [2.533, 7.141, 14.447], [5.243, 9.47, 14.242], [4.953, 7.245, 15.256], [9.376, 7.518, 16.994], [10.638, 10.421, 21.268], [7.036, 0.449, 12.943], [1.259, 9.433, 18.885], [7.868, 4.116, 13.388], [1.402, 4.213, 15.731], [6.569, 5.002, 15.537], [2.031, 6.61, 19.897], [4.197, 0.527, 15.928], [2.191, 1.316, 12.39]]}, "run_times": ["melt and quench of 2 cells with the learned potential PET-MAD, 64 runs (164 atoms): 2,915 to 5,634 s each on 4 vCPUs (AMD EPYC, Intel Xeon).", "r²SCAN relaxation, 128 runs (164 atoms): 361 to 2,056 s each on 16 vCPUs (AMD EPYC, Intel Xeon).", "HSE06 single point, 4 runs (164 atoms): 862 to 1,192 s each on 16 vCPUs (AMD EPYC)."]}